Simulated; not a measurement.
{"formula": "Ba2YS3", "space_group": "C2/m", "property": "lattice thermal conductivity", "of": {"temperature_K": 300}, "method": {"name": "the phonons' Boltzmann equation with three-phonon, four-phonon and isotope scattering but none by electrons, and wave-like tunnelling between branches, on forces from r²SCAN+rVV10", "program": "The DFT code, phono3py 4.13 and FourPhonon 1.3, with our own scripts for the force constants", "known_error": "In our test on six metals, against the lattice's part in published calculations that have the electrons' scattering, three came within 15% and three were about 2 to 4 times too high, and four carbides and nitrides that we checked for their high values were 4 to 9 times too high."}, "notes": ["The crystal is taken as perfectly ordered, and any mixing of its elements on one kind of site, as in a solid solution, would usually lower the conductivity, and greatly if their masses differ widely.", "The conductivity is a mean over directions, for the perfect lattice as it is at 0 K, whether or not that survives to this temperature.", "The force constants were fitted to the forces in 118 randomly displaced supercells, without the long-range forces of Born charges, which need a gap.", "The strongest bonds set the cubic forces' share, which says little of a loosely held atom.", "The carriers' medians are weighted by the heat that each mode carries, and that of the free path needn't be the product of the other two. These medians follow whichever modes still carry the heat, so more scattering can raise them.", "Branches are counted from the lowest at each wavevector.", "The phonons' mesh has 810 wavevectors, and a listed mode's share of the heat is that of all its equivalent wavevectors together. The modes nearest Γ also stand for the longer waves that the mesh misses, so their shares, and those of the lowest frequencies, depend on the mesh.", "Tunnelling between branches is in the conductivity, and is left out of the shares of the heat and of the medians.", "An element's sites are numbered in the order in which the structure lists them.", "The heat capacity and the diffusivity too are the vibrations' alone.", "The supercells' electrons are smeared by 0.2 eV, which weakens any anomaly that comes from the Fermi surface.", "Wavevectors q are in the reciprocal axes of the conventional cell. After ≡ comes the shortest equivalent one."], "caution": "Some of these results are doubtful; see the notes after them.", "values": {"conductivity_W_per_m_K": 6.1, "conductivity_by_axis_W_per_m_K": {"a": 6.5, "b": 5.9, "c": 6.0}, "isotopically_pure_conductivity_W_per_m_K": 6.2, "conductivity_in_100_nm_grains_W_per_m_K": 3.4, "conductivity_by_axis_within_one_100_nm_grain_W_per_m_K": {"a": 3.6, "b": 3.3, "c": 3.3}, "frequency_below_which_heat_is_carried_in_100_nm_grains_cm-1": {"50%": 58, "90%": 97}, "percent_of_heat_by_the_lowest_three_branches_in_100_nm_grains": 75, "lattice_thermal_diffusivity_mm2_per_s": 4.3, "isochoric_heat_capacity_MJ_per_m3_K": 1.41, "heat_carriers": {"median_free_path_nm": 68, "median_speed_km_per_s": 2.3, "median_lifetime_ps": 27, "percent_of_heat_capacity_that_carries_half_the_heat": 1.6}, "frequency_below_which_heat_is_carried_cm-1": {"50%": 50, "90%": 84}, "percent_of_heat_by_frequency_cm-1": {"0 to 20": 11, "20 to 40": 26, "40 to 60": 33, "60 to 80": 19, "80 to 100": 6, "100 to 120": 3, "over 120": 2}, "percent_of_heat_by_branch": {"1": 37, "2": 23, "3": 24, "4": 2, "5": 2, "6": 1, "7 to 36": 11}, "modes_that_carry_the_most_heat": [{"branch": 3, "at": "q = (0, 0, 1/9)", "equivalent_wavevectors": 2, "frequency_cm-1": 24, "speed_km_per_s": 4.5, "lifetime_ps": 160, "percent_of_heat": 2.8}, {"branch": 3, "at": "q = (1/9, 0, 0)", "equivalent_wavevectors": 2, "frequency_cm-1": 24, "speed_km_per_s": 4.4, "lifetime_ps": 150, "percent_of_heat": 2.7}, {"branch": 2, "at": "q = (1/9, 0, −1/9)", "equivalent_wavevectors": 2, "frequency_cm-1": 14, "speed_km_per_s": 2.2, "lifetime_ps": 450, "percent_of_heat": 2.1}, {"branch": 1, "at": "q = (0, 1/5, 1/9)", "equivalent_wavevectors": 4, "frequency_cm-1": 17, "speed_km_per_s": 2.5, "lifetime_ps": 190, "percent_of_heat": 1.9}, {"branch": 1, "at": "q = (0, 1/5, 0)", "equivalent_wavevectors": 2, "frequency_cm-1": 12, "speed_km_per_s": 2.3, "lifetime_ps": 370, "percent_of_heat": 1.8}, {"branch": 1, "at": "q = (1/9, 1/5, 0)", "equivalent_wavevectors": 4, "frequency_cm-1": 17, "speed_km_per_s": 2.4, "lifetime_ps": 180, "percent_of_heat": 1.6}, {"branch": 1, "at": "q = (1/9, 0, −1/9)", "equivalent_wavevectors": 2, "frequency_cm-1": 14, "speed_km_per_s": 2.2, "lifetime_ps": 320, "percent_of_heat": 1.5}, {"branch": 3, "at": "q = (0, 1/5, 0)", "equivalent_wavevectors": 2, "frequency_cm-1": 25, "speed_km_per_s": 4.7, "lifetime_ps": 56, "percent_of_heat": 1.2}], "heat_capacity_weighted_anharmonic_linewidth_percent_of_frequency": 0.99, "cubic_forces_at_classical_thermal_displacements_percent_of_harmonic": 18, "four_phonon_percent_of_heat_carrying_phonons_scattering": 7, "tunnelling_percent_of_conductivity": 2}, "structure": {"cell": {"a": 7.355, "b": 12.73, "c": 7.515, "beta": 109.11}, "sites": [["Ba", "2a", 0, 0, 0], ["Ba", "2d", 0, 0.5, 0.5], ["Ba", "4g", 0, 0.34, 0], ["Y", "4h", 0, 0.1677, 0.5], ["S", "4i", 0.2125, 0, 0.7151], ["S", "8j", 0.2461, 0.1798, 0.2784]], "relaxed_in": "r²SCAN+rVV10", "starting_structure": "a guess, made by putting other elements into a known structure and scaling its cell"}, "ground_state": {"method": "r²SCAN+rVV10", "program": "dft", "energy_above_hull_meV_per_atom": 37, "magnetic_order": "none"}, "notes_on_the_results": {"notes": ["Its phonons live so long that scattering by electrons, which is left out, may well dominate. So the conductivity may be several times too high, and fall too fast with temperature.", "In r²SCAN+rVV10 the crystal has no gap, or one of under 0.1 eV. Heat that electrons carry, which is most of a good metal's, is left out, and so is their scattering of phonons. In our test, InAs, InSb and black phosphorus, whose calculated gaps are under 0.1 eV, came within 13% of their measured conductivities. Cu, TiC and θ-TaN came within 15% of the lattice's part in published calculations that have that scattering, but W was 4 times as high. Al was about 2 to 3.5 times as high as published even without it. TiN, HfN, TaC and NbC, which were checked for their high values, were 4 to 9 times as high as published lattice parts.", "The conductivity would be 8% higher without four-phonon scattering, and unchanged in the relaxation-time approximation.", "Our own correction for the longest sound waves, which phono3py's mesh samples poorly, gives 10% of the conductivity.", "The grains' walls are taken to scatter every phonon. The conductivity in grains includes 0.10 W/(m K) of tunnelling, which was calculated again with the walls' scattering added to the modes' widths. The values by axis within one grain include tunnelling.", "By the fitted force constants, the lowest optical mode at Γ is 81 cm⁻¹, with 88% of its kinetic energy on Ba (45% on Ba1 and 34% on Ba3); and the lowest mode of the waves that double the cell, at the zone-boundary point q = (1, 0, 0) ≡ (0, 1, 0), is 52 cm⁻¹, with 80% of its kinetic energy on Ba (30% on Ba2 and 27% on Ba1) and 14% on S (11% on S1). A mode can be low because its atoms are heavy, so these shares needn't show which atom is held most loosely.", "A separate calculation of its harmonic spectrum, by frozen waves, found no imaginary mode at its own wavevectors."]}, "run_times": {"this_property": ["Drawing of randomly displaced supercells: 2 s on 4 vCPUs (AMD EPYC).", "r²SCAN+rVV10 single point, 122 runs: from 12 s (36 atoms, 18 k-points) to 1.8 min (60 atoms, 24 k-points) on 16 vCPUs (Intel Xeon), summing to 80 min.", "phono3py and FourPhonon, phonon Boltzmann transport with three-phonon scattering and randomly sampled four-phonon processes, after a fit of force constants to given forces (12 atoms, 810 three-phonon q-points): 7.5 min on 16 vCPUs (AMD EPYC).", "Together these used 23 vCPU-hours."]}}